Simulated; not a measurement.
{"formula": "LaMnO4", "space_group": "I4_1/amd", "property": "lattice thermal conductivity", "of": {"temperature_K": 600}, "method": {"name": "the phonons' Boltzmann equation with three-phonon, four-phonon and isotope scattering but none by spins, and wave-like tunnelling between branches, on forces from r²SCAN+U", "program": "The DFT code, phono3py 4.13 and FourPhonon 1.3, with our own scripts for the force constants", "known_error": "In our test of r²SCAN near 300 K on 7 crystals with such strongly damped phonons, it was typically a factor of 1.4 from the measured value, and mostly too low. None of those was a metal or a magnet, or held hydrogen."}, "notes": ["The crystal is taken as perfectly ordered, and any mixing of its elements on one kind of site, as in a solid solution, would usually lower the conductivity, and greatly if their masses differ widely.", "The conductivity is a mean over directions, for the perfect lattice as it is at 0 K, whether or not that survives to this temperature.", "The force constants were fitted to the forces in 76 randomly displaced supercells, with Born charges found by perturbation theory with PBEsol+U, on the crystal as relaxed in that, with a U of 3.9 eV on Mn.", "The forces are those of the antiferromagnetic state that was calculated, at 0 K. Heat that the spins carry is left out, and so is their scattering of phonons. That scattering would lower the lattice's part, above all where the spins are disordered. In our test at 300 K, MnF₂, MnO and MnTe, and NiO and Fe₂O₃ with a U, came out at 0.7 to 1.4 times their measured conductivities, but Cr₂O₃ at 3.4 times.", "The strongest bonds set the cubic forces' share, which says little of a loosely held atom.", "The carriers' medians are weighted by the heat that each mode carries, and that of the free path needn't be the product of the other two. These medians follow whichever modes still carry the heat, so more scattering can raise them.", "Branches are counted from the lowest at each wavevector.", "The phonons' mesh has 686 wavevectors, and a listed mode's share of the heat is that of all its equivalent wavevectors together. The modes nearest Γ also stand for the longer waves that the mesh misses, so their shares, and those of the lowest frequencies, depend on the mesh.", "Tunnelling between branches is in the conductivity, and is left out of the shares of the heat and of the medians.", "The heat capacity and the diffusivity too are the vibrations' alone.", "Wavevectors q are in the reciprocal axes of the conventional cell.", "The remaining notes are on the crystal's structure and ground state.", "In our tests on oxides, the gap in r²SCAN with a U missed measured ones by 0.5 eV on average, and was about as often too wide as too narrow.", "r²SCAN+U can choose the wrong magnetic order, or give one to a crystal that really has none."], "caution": "Some of these results are doubtful; see the notes after them.", "structure": {"origin_choice": 2, "cell": {"a": 7.43, "c": 6.487}, "sites": [["La", "4a", 0, 0.75, 0.125], ["Mn", "4b", 0, 0.25, 0.375], ["O", "16h", 0, 0.0747, 0.2089]], "relaxed_in": "r²SCAN+U (U = 1.7 eV on Mn)", "starting_structure": "a guess, made by putting other elements into another crystal's structure, and relaxing or resizing it with learned potentials"}, "values": {"conductivity_W_per_m_K": 4.0, "conductivity_by_axis_W_per_m_K": {"a": 3.5, "b": 3.5, "c": 5.0}, "isotopically_pure_conductivity_W_per_m_K": 4.0, "conductivity_in_100_nm_grains_W_per_m_K": 3.3, "conductivity_by_axis_within_one_100_nm_grain_W_per_m_K": {"a": 2.9, "b": 2.9, "c": 4.1}, "frequency_below_which_heat_is_carried_in_100_nm_grains_cm-1": {"50%": 67, "90%": 178}, "percent_of_heat_by_the_lowest_three_branches_in_100_nm_grains": 72, "lattice_thermal_diffusivity_mm2_per_s": 1.6, "isochoric_heat_capacity_MJ_per_m3_K": 2.56, "heat_carriers": {"median_free_path_nm": 17, "median_speed_km_per_s": 3.3, "median_lifetime_ps": 4.9, "percent_of_heat_capacity_that_carries_half_the_heat": 1.4}, "frequency_below_which_heat_is_carried_cm-1": {"50%": 62, "90%": 163}, "percent_of_heat_by_frequency_cm-1": {"0 to 50": 35, "50 to 100": 41, "100 to 150": 10, "150 to 200": 5, "200 to 250": 1, "250 to 300": 2, "300 to 350": 1, "over 350": 4}, "percent_of_heat_by_branch": {"1": 33, "2": 26, "3": 18, "4": 1, "5": 2, "6": 3, "7 to 36": 17}, "modes_that_carry_the_most_heat": [{"branch": 3, "at": "q = (1/7, 0, 1/7)", "equivalent_wavevectors": 8, "frequency_cm-1": 63, "speed_km_per_s": 6.8, "lifetime_ps": 6.7, "percent_of_heat": 3.8}, {"branch": 3, "at": "q = (1/7, 1/7, 1/7)", "equivalent_wavevectors": 8, "frequency_cm-1": 68, "speed_km_per_s": 6.3, "lifetime_ps": 6.6, "percent_of_heat": 2.9}, {"branch": 1, "at": "q = (1/7, 0, 1/7)", "equivalent_wavevectors": 8, "frequency_cm-1": 21, "speed_km_per_s": 2.5, "lifetime_ps": 32, "percent_of_heat": 2.4}, {"branch": 1, "at": "q = (2/7, 1/7, 1/7)", "equivalent_wavevectors": 16, "frequency_cm-1": 41, "speed_km_per_s": 3.9, "lifetime_ps": 8.5, "percent_of_heat": 2.2}, {"branch": 3, "at": "q = (1/7, 0, 0)", "equivalent_wavevectors": 4, "frequency_cm-1": 39, "speed_km_per_s": 5.8, "lifetime_ps": 10, "percent_of_heat": 2.2}, {"branch": 2, "at": "q = (1/7, 0, 0)", "equivalent_wavevectors": 4, "frequency_cm-1": 17, "speed_km_per_s": 2.6, "lifetime_ps": 47, "percent_of_heat": 2.2}, {"branch": 2, "at": "q = (1/7, 0, 1/7)", "equivalent_wavevectors": 8, "frequency_cm-1": 37, "speed_km_per_s": 4.0, "lifetime_ps": 11, "percent_of_heat": 2.1}, {"branch": 2, "at": "q = (2/7, 1/7, 0)", "equivalent_wavevectors": 8, "frequency_cm-1": 40, "speed_km_per_s": 5.0, "lifetime_ps": 9.3, "percent_of_heat": 2.0}], "heat_capacity_weighted_anharmonic_linewidth_percent_of_frequency": 4.2, "cubic_forces_at_classical_thermal_displacements_percent_of_harmonic": 22, "four_phonon_percent_of_heat_carrying_phonons_scattering": 15, "tunnelling_percent_of_conductivity": 11}, "ground_state": {"method": "r²SCAN+U", "program": "dft", "energy_above_hull_meV_per_atom": 77, "magnetic_order": "antiferromagnetic"}, "notes_on_the_results": {"notes": ["The conductivity would be 22% higher without four-phonon scattering, and 2% higher in the relaxation-time approximation.", "Our own correction for the longest sound waves, which phono3py's mesh samples poorly, gives 9% of the conductivity.", "The grains' walls are taken to scatter every phonon. The conductivity in grains includes 0.44 W/(m K) of tunnelling, which was calculated again with the walls' scattering added to the modes' widths. The values by axis within one grain include tunnelling.", "Tunnelling isn't calculated again for the mean values without four-phonon scattering and with one isotope of each element, but is held at 0.44 W/(m K).", "By the fitted force constants, the lowest optical mode at Γ is 78 cm⁻¹, moving the atoms mostly perpendicular to c, with 100% of its kinetic energy on O; and the lowest mode of the waves that double the cell, at the zone-boundary point q = (0, 0, 1), is 30 cm⁻¹, moving the atoms mostly perpendicular to c, with 61% of its kinetic energy on La, 20% on O and 19% on Mn. Under 40 cm⁻¹ the fit can be off by tens of cm⁻¹, and can hide a weak instability. A mode can be low because its atoms are heavy, so these shares needn't show which atom is held most loosely.", "At 600 K its phonons are strongly damped. Heat then also shifts their frequencies, which is left out, and can change the value by a third or more.", "A separate calculation of its harmonic spectrum, by frozen waves, found no imaginary mode at its own wavevectors.", "The remaining notes are on the crystal's structure and ground state.", "Another structure of this formula, one built by analogy with a form of LaCrO₄, in space group P2_1/c, lies 16 meV per atom below the crystal."]}, "run_times": {"this_property": ["Drawing of randomly displaced supercells: 2 s on 4 vCPUs (AMD EPYC).", "r²SCAN+U single point, 80 runs (spin-polarised): from 11 s (36 atoms, 12 k-points) to 2.0 min (60 atoms, 16 k-points) on 16 vCPUs, summing to 41 min.", "PBEsol+U single point, 5 runs (12 atoms, spin-polarised): from 9 s (3×3×3 k-mesh, light settings) to 31 s (6×6×6 k-mesh) on 4 vCPUs (Intel Xeon), summing to 76 s.", "PBEsol+U search for the lowest filling of the orbitals, 2 runs (12 atoms, 3×3×3 k-mesh, spin-polarised, light settings): 10 to 30 s each on 4 vCPUs (Intel Xeon).", "PBEsol+U relaxation (12 atoms, 45 k-points, spin-polarised, 6 steps): 27 s on 4 vCPUs (Intel Xeon).", "PBEsol+U single point with band energies, 3 runs (12 atoms, 6×6×6 k-mesh, spin-polarised): from 29 s (bands at 17 k-points) to 49 s (bands at 62 k-points) on 4 vCPUs (Intel Xeon), summing to 1.9 min.", "PBEsol+U DFPT permittivity and Born charges with their ground state (12 atoms, 5×5×5 k-mesh, further k-points of its own for the field's response, spin-polarised): 15 s on 16 vCPUs (AMD EPYC).", "phono3py and FourPhonon, phonon Boltzmann transport with three-phonon scattering and randomly sampled four-phonon processes, after a fit of force constants to given forces (12 atoms, 686 three-phonon q-points): 3.6 min on 16 vCPUs (AMD EPYC).", "Together these used 12 vCPU-hours."]}}